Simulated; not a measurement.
{"formula": "C6H6ClN3O2", "space_group": "Pc", "property": "effective masses", "method": {"name": "r²SCAN+rVV10 without spin–orbit coupling or phonons, as the bare bands' conductivity masses, averaged over each edge's carriers at 300 K", "program": "The DFT code and BoltzTraP2 26.3.1"}, "notes": ["A carrier's mass is the harmonic mean over directions.", "The distance to the next band is the least at one k-point, among the states within 0.1 eV of the edge.", "Values are capped at 50 mₑ. A heavier mass is only rough, and the interpolation's noise can make it far too light.", "Coordinates of k are in the reciprocal axes of the conventional cell.", "The remaining notes are on the crystal's structure and ground state.", "In a crystal of molecules, the gap in r²SCAN+rVV10 was typically 35 to 45% narrower than by G₀W₀ in our tests."], "values": {"electron_mass_mₑ": 6.1, "electron_masses_by_direction_mₑ": {"at 12° from the normal to the ab plane": 2.4, "at 12° from a": 17, "along b": "over 50"}, "electron_density_of_states_mass_mₑ": 8.9, "effective_density_of_conduction_states_at_300_K_per_cm3": 6.7e+20, "conduction_bottom_at": "zone-boundary point k = (0.5, 0.5, 0)", "distance_to_the_next_conduction_band_eV": 0.06, "hole_mass_mₑ": 3.4, "hole_masses_by_direction_mₑ": {"at 2° from c": 1.9, "along b": 5.0, "at 2° from the normal to the bc plane": 7.4}, "hole_density_of_states_mass_mₑ": 3.5, "effective_density_of_valence_states_at_300_K_per_cm3": 1.7e+20, "valence_top_at": "zone-boundary point k = (0.5, 0.5, 0)", "distance_to_the_next_valence_band_eV": 0.23}, "structure": {"cell": {"a": 3.722, "b": 9.926, "c": 9.722, "beta": 96.65}, "sites": [["C", "2a", 0, 0.0138, 0], ["C", "2a", 0.1499, 0.4195, 0.0787], ["C", "2a", 0.2744, 0.1814, 0.1472], ["C", "2a", 0.3188, 0.3265, 0.1706], ["C", "2a", 0.3839, 0.4107, 0.7124], ["C", "2a", 0.531, 0.3788, 0.2903], ["H", "2a", -0.0185, 0.3872, -0.014], ["H", "2a", 0.2569, 0.0351, 0.4893], ["H", "2a", 0.6874, 0.2007, 0.3717], ["H", "2a", 0.828, 0.0128, 0.9017], ["H", "2a", 0.8706, 0.3441, 0.4674], ["H", "2a", 0.8711, 0.0358, 0.5816], ["O", "2a", 0.0544, 0.154, 0.0324], ["O", "2a", 0.419, 0.0939, 0.2233], ["N", "2a", 0.1762, 0.4472, 0.5979], ["N", "2a", 0.5603, 0.486, 0.808], ["N", "2a", 0.7064, 0.3012, 0.3868], ["Cl", "2a", 0.425, 0.2379, 0.737]], "relaxed_in": "r²SCAN+rVV10", "starting_structure": "a measured one from the Crystallography Open Database"}, "ground_state": {"method": "r²SCAN+rVV10", "program": "dft", "energy_above_hull_meV_per_atom": 247, "magnetic_order": "none"}, "notes_on_the_results": {"notes": ["Electrons, whose edge lies at the zone-boundary point k = (0.5, 0.5, 0): 2.39 mₑ at 12° from the normal to the ab plane, 17.1 at 12° from a and 70 along b, with a harmonic mean of 6.12. Their density-of-states mass, with all bands and valleys, is 8.91 mₑ. At the edge's own wavevector, the next band lies 0.28 eV higher. Among the states within 0.1 eV of the edge, that vertical distance falls to about 0.06 eV.", "The remaining notes are on the crystal's structure and ground state.", "Its volume ends 8% smaller than in the measured structure from which it began. The calculation leaves out thermal and zero-point expansion."], "on_the_method": {"known_error": "We have no test on crystals of molecules or on bands as narrow as its electrons' and holes', whose masses depend strongly on the functional, and whose real carriers often hop as small polarons."}}, "run_times": {"this_property": ["r²SCAN+rVV10 single point with band energies, 5 runs (36 atoms, 36 k-points): from 12 s (bands at 56 k-points) to 40 s (bands at 320 k-points) on 16 vCPUs (AMD EPYC), summing to 2.3 min.", "BoltzTraP2, band interpolation and Boltzmann transport (36 atoms, 4 bands, 538 irreducible k-points): 4 s on 4 vCPUs (Intel Xeon).", "Together these used 37 vCPU-minutes."]}}